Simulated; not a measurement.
{"material": "amorphous Al₀.₅Hf₀.₅O₁.₀₇N₀.₄₆ on Si", "family": "amorphous insulators on silicon, germanium and other cubic channels", "design": {"channel": "Si", "host": "Hf", "guest": "Al", "share": 0.5, "nitrogen": 0.3}, "what": "one periodic stack of amorphous Al₀.₅Hf₀.₅O₁.₀₇N₀.₄₆ and Si(001), with two interfaces", "formula": "Al25Hf25N27O63Si88", "method": "A stack is periodic, with two abrupt interfaces on Si(001), and has no native oxide, interlayer, hydrogen or fixed charge. The insulator has just enough extra anions to take the electrons of the faces' cut bonds. The insulator was melted and quenched between the faces by the learned potential PET-MAD, with every mass set to 25 u, under restraints that keep the channel whole, its back bonds free of anions, the anions apart and the film unpolarised. Then r²SCAN relaxed it for up to about eight steps at one k-point, with the channel's inner planes held, and lined up the two sides by the potentials at their atoms. The insulator's edges are medians over 6 cells of the glass alone, which PET-MAD quenched and r²SCAN relaxed. They are from PBE0 with 1/ε∞ of exact exchange, in one snapshot of PET-MAD's zero-point and 300 K vibrations. The channel's edges are HSE06's at r²SCAN's lattice, with the valence edge raised as spin–orbit coupling raises r²SCAN's. The code is our DFT code, but for the channel's lattice and spin–orbit shift and the glass's ε∞, which are VASP's.", "check_against_measurements": {"summary": "This method failed its check, against internal photoemission from one group on 12 channels and photoemission from seven groups on silicon. Between channels, a change in the insulator's conduction edge over the channel's valence edge was 0.68 eV off (root mean square), where 0.5 was allowed and predicting no change gives 0.70. A change of insulator was 0.69 eV off for electrons, against 0.64, and 0.87 for holes, against 0.92. Without silica, both were about twice as far off as predicting no change. Against internal photoemission, the conduction edges of insulators other than silica lay 0.5 eV too low on silicon, on average, and 0.5 eV too high on germanium. Barriers for holes were 0.7 eV too high on average, and Al₂O₃'s and HfO₂'s on silicon 0.9 to 2.3 eV too high. Nine of the alloy channels weren't compared, SiGe among them. The channel's gap, which the barrier for electrons subtracts, is unchecked, as are the density, the permittivity and the bonds.", "properties": {}}, "caveats": ["The potential feels no long-range field, and it sets where the ions near the interface end up, and so the interface's dipole. Melting eight pairs again in r²SCAN moved their mean barriers by up to 0.7 eV, and the standard errors leave that out.", "A stack has a gap if r²SCAN gives it over 0.3 eV at its one k-point. The others are averaged in, and the mean is unsound if they are the majority.", "By our own rule, a cell is partly crystallised if its cations' strongest Bragg peak is over half a perfect crystal's. Glassy ones have 0.15 to 0.4 of it, and some lie between.", "The hybrid's gaps of these glasses can miss those of real films by about 2 eV either way. Silica's is 9.9 eV against a measured 8.9 (Afanas'ev and Stesmans, 2000)."], "against_photoemission": "This very pair wasn't compared. In the check's Al₂Hf₂O₇ on Si, the insulator's conduction edge over the channel's valence edge is 0.76 eV below one group's measured value, and the barrier for holes is 1.77 eV above one group's measured value. Nitrogen moves the valence edge, and this design may miss by another amount.", "this_stack": {"electron_barrier_ev": 1.343, "hole_barrier_ev": 2.312, "r2scan_gap_at_one_k_point_ev": 1.121}, "mean_of_all_stacks": {"electron_barrier_ev": 1.08, "hole_barrier_ev": 2.577, "percent_with_a_gap": 100.0}, "partly_crystallised": false, "strongest_bragg_peak_of_the_cations": 0.265, "mean_atom_of_the_channel_faces": {"bonds_to_insulator_anions": 2.0, "bonds_to_insulator_cations": 0.125, "bonds_along_the_face": 0.0, "share_with_under_four_bonds": 0.0}, "largest_force_left_ev_angstrom": 0.103, "quench_ps": 14.1, "structure_from_learned_potential": {"lattice_angstrom": [[10.88, 0.0, 0.0], [0.0, 10.88, 0.0], [0.0, 0.0, 30.987]], "sites_fractional": [["Si", 0.9777, 0.9583, 0.4308], ["Si", 0.261, 0.2646, 0.4397], ["Si", 0.9744, 0.4528, 0.4404], ["Si", 0.2652, 0.7424, 0.4444], ["Si", 0.5683, 0.0553, 0.4549], ["Si", 0.7592, 0.2419, 0.4337], ["Si", 0.4706, 0.4654, 0.4467], ["Si", 0.754, 0.7689, 0.4384], ["Si", 0.1218, 0.3649, 0.3934], ["Si", 0.3909, 0.1239, 0.4038], ["Si", 0.1358, 0.8596, 0.395], ["Si", 0.3782, 0.6125, 0.3984], ["Si", 0.6173, 0.3692, 0.3976], ["Si", 0.8785, 0.1144, 0.3905], ["Si", 0.6206, 0.8889, 0.3981], ["Si", 0.8676, 0.6132, 0.4001], ["Si", 0.999, 0.2454, 0.3489], ["Si", 0.2575, 0.001, 0.3549], ["Si", 0.9982, 0.7391, 0.3531], ["Si", 0.2471, 0.4993, 0.352], ["Si", 0.4969, 0.2462, 0.3524], ["Si", 0.7448, 0.9968, 0.3495], ["Si", 0.4975, 0.751, 0.3543], ["Si", 0.7436, 0.4961, 0.353], ["Si", 0.125, 0.125, 0.3072], ["Si", 0.375, 0.375, 0.3072], ["Si", 0.125, 0.625, 0.3072], ["Si", 0.375, 0.875, 0.3072], ["Si", 0.625, 0.125, 0.3072], ["Si", 0.875, 0.375, 0.3072], ["Si", 0.625, 0.625, 0.3072], ["Si", 0.875, 0.875, 0.3072], ["Si", 0.0, 0.0, 0.2633], ["Si", 0.25, 0.25, 0.2633], ["Si", 0.0, 0.5, 0.2633], ["Si", 0.25, 0.75, 0.2633], ["Si", 0.5, 0.0, 0.2633], ["Si", 0.75, 0.25, 0.2633], ["Si", 0.5, 0.5, 0.2633], ["Si", 0.75, 0.75, 0.2633], ["Si", 0.125, 0.375, 0.2194], ["Si", 0.375, 0.125, 0.2194], ["Si", 0.125, 0.875, 0.2194], ["Si", 0.375, 0.625, 0.2194], ["Si", 0.625, 0.375, 0.2194], ["Si", 0.875, 0.125, 0.2194], ["Si", 0.625, 0.875, 0.2194], ["Si", 0.875, 0.625, 0.2194], ["Si", 0.0, 0.25, 0.1756], ["Si", 0.25, 0.0, 0.1756], ["Si", 0.0, 0.75, 0.1756], ["Si", 0.25, 0.5, 0.1756], ["Si", 0.5, 0.25, 0.1756], ["Si", 0.75, 0.0, 0.1756], ["Si", 0.5, 0.75, 0.1756], ["Si", 0.75, 0.5, 0.1756], ["Si", 0.125, 0.125, 0.1317], ["Si", 0.375, 0.375, 0.1317], ["Si", 0.125, 0.625, 0.1317], ["Si", 0.375, 0.875, 0.1317], ["Si", 0.625, 0.125, 0.1317], ["Si", 0.875, 0.375, 0.1317], ["Si", 0.625, 0.625, 0.1317], ["Si", 0.875, 0.875, 0.1317], ["Si", 0.995, 0.0058, 0.0869], ["Si", 0.2469, 0.2494, 0.086], ["Si", 0.0011, 0.5005, 0.086], ["Si", 0.2511, 0.75, 0.0886], ["Si", 0.5024, 0.991, 0.0876], ["Si", 0.7451, 0.254, 0.0889], ["Si", 0.4983, 0.5003, 0.0871], ["Si", 0.7449, 0.7533, 0.0858], ["Si", 0.1242, 0.3721, 0.0388], ["Si", 0.3695, 0.1097, 0.0467], ["Si", 0.1246, 0.8777, 0.0469], ["Si", 0.3722, 0.6226, 0.043], ["Si", 0.6197, 0.3735, 0.0435], ["Si", 0.8639, 0.1318, 0.0436], ["Si", 0.6172, 0.8684, 0.0372], ["Si", 0.8699, 0.6292, 0.0433], ["Si", 0.96, 0.2801, 0.9991], ["Si", 0.2627, 0.9718, 0.9993], ["Si", 0.0206, 0.7387, 0.0033], ["Si", 0.2274, 0.5291, 0.997], ["Si", 0.503, 0.2238, 0.0059], ["Si", 0.7224, 0.0258, 0.9993], ["Si", 0.4647, 0.7554, 0.9923], ["Si", 0.7572, 0.4901, 0.0013], ["Hf", 0.6822, 0.3909, 0.8557], ["N", 0.3312, 0.5507, 0.7701], ["O", 0.269, 0.5363, 0.9467], ["O", 0.3009, 0.8028, 0.5979], ["Hf", 0.9036, 0.2208, 0.7322], ["Hf", 0.2334, 0.3649, 0.5222], ["O", 0.6109, 0.2034, 0.8424], ["N", 0.8472, 0.5709, 0.7078], ["Al", 0.6947, 0.0951, 0.6392], ["O", 0.8827, 0.3684, 0.8691], ["Al", 0.5866, 0.273, 0.7069], ["O", 0.5952, 0.6078, 0.7764], ["Al", 0.3356, 0.6347, 0.9086], ["O", 0.3394, 0.5325, 0.8634], ["O", 0.2626, 0.3725, 0.7154], ["O", 0.6439, 0.3228, 0.9132], ["O", 0.8394, 0.3948, 0.6353], ["N", 0.753, 0.9453, 0.824], ["O", 0.3339, 0.5268, 0.5444], ["N", 0.6926, 0.1469, 0.471], ["Al", 0.0562, 0.6175, 0.5149], ["Hf", 0.1211, 0.8893, 0.9126], ["Al", 0.4271, 0.1054, 0.6563], ["Hf", 0.536, 0.1814, 0.9142], ["O", 0.8623, 0.9593, 0.5349], ["O", 0.5433, 0.5274, 0.4874], ["O", 0.0254, 0.7986, 0.9546], ["N", 0.5267, 0.0004, 0.5054], ["O", 0.0189, 0.5996, 0.6333], ["O", 0.2719, 0.1655, 0.6532], ["O", 0.6088, 0.5494, 0.872], ["N", 0.2688, 0.2995, 0.81], ["N", 0.7985, 0.1813, 0.6017], ["N", 0.0985, 0.623, 0.7415], ["O", 0.0453, 0.0818, 0.6036], ["Hf", 0.0227, 0.7601, 0.5983], ["N", 0.1976, 0.0226, 0.9515], ["O", 0.2543, 0.8285, 0.7821], ["Al", 0.2199, 0.4153, 0.8535], ["O", 0.4336, 0.9805, 0.6964], ["Hf", 0.0504, 0.0543, 0.5315], ["O", 0.9453, 0.7165, 0.5338], ["N", 0.5043, 0.1857, 0.7468], ["N", 0.9978, 0.332, 0.7688], ["O", 0.57, 0.8067, 0.6437], ["O", 0.0911, 0.3701, 0.5756], ["Al", 0.945, 0.6902, 0.734], ["O", 0.476, 0.6886, 0.9405], ["N", 0.7645, 0.4384, 0.5445], ["O", 0.7403, 0.3065, 0.7279], ["O", 0.5934, 0.212, 0.5582], ["Hf", 0.3453, 0.8729, 0.8312], ["N", 0.4939, 0.7461, 0.5525], ["O", 0.5267, 0.4055, 0.8135], ["N", 0.3533, 0.2909, 0.5621], ["O", 0.3734, 0.792, 0.4797], ["O", 0.4687, 0.7354, 0.83], ["Hf", 0.793, 0.928, 0.7426], ["O", 0.985, 0.1655, 0.677], ["O", 0.8759, 0.8584, 0.4505], ["O", 0.0909, 0.4874, 0.8287], ["N", 0.601, 0.8719, 0.7445], ["Al", 0.9325, 0.4965, 0.6655], ["O", 0.6941, 0.564, 0.9626], ["N", 0.0227, 0.4679, 0.4937], ["O", 0.9452, 0.8533, 0.7137], ["Hf", 0.2546, 0.2006, 0.9354], ["O", 0.0496, 0.0118, 0.4719], ["Hf", 0.9706, 0.2549, 0.6137], ["Al", 0.2227, 0.1765, 0.8481], ["Al", 0.7122, 0.8331, 0.6138], ["O", 0.817, 0.7483, 0.7714], ["Al", 0.4621, 0.8461, 0.6003], ["O", 0.1103, 0.6204, 0.9993], ["N", 0.3768, 0.7053, 0.7026], ["O", 0.1373, 0.6227, 0.5668], ["Al", 0.2544, 0.6981, 0.7475], ["Hf", 0.9587, 0.0163, 0.8298], ["N", 0.686, 0.7536, 0.4891], ["Hf", 0.4269, 0.122, 0.551], ["Hf", 0.2198, 0.9806, 0.6053], ["N", 0.4147, 0.0124, 0.6052], ["O", 0.5565, 0.4394, 0.7074], ["O", 0.0676, 0.3822, 0.6574], ["O", 0.7929, 0.4649, 0.8033], ["Hf", 0.1619, 0.4513, 0.7637], ["O", 0.18, 0.6842, 0.4852], ["O", 0.553, 0.4812, 0.5898], ["Hf", 0.3085, 0.7064, 0.541], ["Al", 0.6158, 0.0408, 0.8366], ["Al", 0.8134, 0.8049, 0.5258], ["O", 0.9264, 0.2093, 0.5322], ["O", 0.1798, 0.225, 0.4836], ["Hf", 0.6335, 0.587, 0.539], ["Al", 0.9789, 0.2647, 0.8977], ["Al", 0.6258, 0.6332, 0.919], ["O", 0.7359, 0.728, 0.5719], ["O", 0.8724, 0.8462, 0.6247], ["Al", 0.9453, 0.4162, 0.8177], ["N", 0.1461, 0.2877, 0.8873], ["O", 0.0035, 0.2286, 0.9526], ["Al", 0.1388, 0.4978, 0.6117], ["Al", 0.3963, 0.435, 0.5888], ["O", 0.2624, 0.7825, 0.8905], ["O", 0.8616, 0.3442, 0.4568], ["Hf", 0.4484, 0.2396, 0.8053], ["N", 0.3652, 0.1585, 0.8829], ["O", 0.7949, 0.9731, 0.9576], ["N", 0.3479, 0.3792, 0.4641], ["N", 0.4653, 0.0063, 0.8095], ["Al", 0.4978, 0.0186, 0.7488], ["O", 0.6706, 0.9815, 0.5952], ["O", 0.1513, 0.0227, 0.8451], ["O", 0.9121, 0.0638, 0.7676], ["N", 0.7742, 0.0197, 0.6857], ["O", 0.9152, 0.1307, 0.8725], ["Hf", 0.777, 0.9148, 0.8974], ["Al", 0.4511, 0.5592, 0.8133], ["N", 0.2971, 0.4614, 0.6364], ["Hf", 0.3882, 0.5196, 0.7028], ["O", 0.2359, 0.0687, 0.5472], ["Al", 0.2273, 0.3208, 0.6639], ["Hf", 0.7163, 0.4954, 0.7443], ["O", 0.1038, 0.8731, 0.6441], ["Al", 0.8941, 0.3681, 0.516], ["O", 0.6108, 0.1252, 0.9812], ["N", 0.4162, 0.2564, 0.9621], ["O", 0.9618, 0.885, 0.8762], ["Hf", 0.6422, 0.7712, 0.799], ["Hf", 0.7391, 0.1009, 0.5418], ["Hf", 0.9544, 0.9786, 0.6631], ["Al", 0.4933, 0.8221, 0.6965], ["O", 0.8608, 0.3881, 0.9864], ["O", 0.6157, 0.0151, 0.8942], ["O", 0.1061, 0.8853, 0.559], ["O", 0.3613, 0.8626, 0.9838], ["N", 0.5697, 0.2026, 0.6538], ["Al", 0.5289, 0.8301, 0.502], ["O", 0.7073, 0.7582, 0.8996], ["Hf", 0.6897, 0.3455, 0.5956]]}, "structure_after_r2scan": {"lattice_angstrom": [[10.88, 0.0, 0.0], [0.0, 10.88, 0.0], [0.0, 0.0, 30.987]], "sites_fractional": [["Si", 0.9829, 0.9629, 0.4299], ["Si", 0.2613, 0.2711, 0.44], ["Si", 0.977, 0.461, 0.4385], ["Si", 0.2695, 0.7493, 0.4424], ["Si", 0.5709, 0.0627, 0.4539], ["Si", 0.7628, 0.2486, 0.432], ["Si", 0.4743, 0.4717, 0.4455], ["Si", 0.7592, 0.7743, 0.4366], ["Si", 0.1234, 0.3686, 0.3929], ["Si", 0.3931, 0.1293, 0.4047], ["Si", 0.139, 0.864, 0.3938], ["Si", 0.3805, 0.6165, 0.3977], ["Si", 0.619, 0.3735, 0.3969], ["Si", 0.8821, 0.1187, 0.3903], ["Si", 0.6233, 0.8941, 0.3977], ["Si", 0.8699, 0.618, 0.3986], ["Si", 0.0017, 0.2479, 0.3484], ["Si", 0.2608, 0.0046, 0.3544], ["Si", 0.0007, 0.7422, 0.3524], ["Si", 0.2496, 0.5016, 0.3515], ["Si", 0.4983, 0.249, 0.3521], ["Si", 0.7485, 0.0005, 0.3492], ["Si", 0.5003, 0.754, 0.3538], ["Si", 0.7455, 0.4983, 0.3522], ["Si", 0.125, 0.125, 0.3072], ["Si", 0.375, 0.375, 0.3072], ["Si", 0.125, 0.625, 0.3072], ["Si", 0.375, 0.875, 0.3072], ["Si", 0.625, 0.125, 0.3072], ["Si", 0.875, 0.375, 0.3072], ["Si", 0.625, 0.625, 0.3072], ["Si", 0.875, 0.875, 0.3072], ["Si", 0.0, 0.0, 0.2633], ["Si", 0.25, 0.25, 0.2633], ["Si", 0.0, 0.5, 0.2633], ["Si", 0.25, 0.75, 0.2633], ["Si", 0.5, 0.0, 0.2633], ["Si", 0.75, 0.25, 0.2633], ["Si", 0.5, 0.5, 0.2633], ["Si", 0.75, 0.75, 0.2633], ["Si", 0.125, 0.375, 0.2194], ["Si", 0.375, 0.125, 0.2194], ["Si", 0.125, 0.875, 0.2194], ["Si", 0.375, 0.625, 0.2194], ["Si", 0.625, 0.375, 0.2194], ["Si", 0.875, 0.125, 0.2194], ["Si", 0.625, 0.875, 0.2194], ["Si", 0.875, 0.625, 0.2194], ["Si", 0.0, 0.25, 0.1756], ["Si", 0.25, 0.0, 0.1756], ["Si", 0.0, 0.75, 0.1756], ["Si", 0.25, 0.5, 0.1756], ["Si", 0.5, 0.25, 0.1756], ["Si", 0.75, 0.0, 0.1756], ["Si", 0.5, 0.75, 0.1756], ["Si", 0.75, 0.5, 0.1756], ["Si", 0.125, 0.125, 0.1317], ["Si", 0.375, 0.375, 0.1317], ["Si", 0.125, 0.625, 0.1317], ["Si", 0.375, 0.875, 0.1317], ["Si", 0.625, 0.125, 0.1317], ["Si", 0.875, 0.375, 0.1317], ["Si", 0.625, 0.625, 0.1317], ["Si", 0.875, 0.875, 0.1317], ["Si", 0.9957, 0.0062, 0.0871], ["Si", 0.247, 0.2504, 0.0862], ["Si", 0.0022, 0.5023, 0.086], ["Si", 0.2511, 0.7509, 0.0884], ["Si", 0.502, 0.9918, 0.0875], ["Si", 0.7462, 0.2542, 0.089], ["Si", 0.4985, 0.5012, 0.0873], ["Si", 0.7453, 0.7545, 0.0858], ["Si", 0.1275, 0.3754, 0.0384], ["Si", 0.3714, 0.1137, 0.0466], ["Si", 0.1273, 0.8817, 0.0465], ["Si", 0.3744, 0.6255, 0.0427], ["Si", 0.622, 0.3762, 0.0441], ["Si", 0.8688, 0.1355, 0.0435], ["Si", 0.6204, 0.8727, 0.0367], ["Si", 0.8732, 0.6333, 0.0434], ["Si", 0.9636, 0.2846, 0.9986], ["Si", 0.2655, 0.9774, 0.999], ["Si", 0.0259, 0.7416, 0.0029], ["Si", 0.2307, 0.5339, 0.9963], ["Si", 0.5064, 0.2284, 0.0061], ["Si", 0.7261, 0.033, 0.9997], ["Si", 0.4658, 0.7618, 0.9932], ["Si", 0.7605, 0.4924, 0.0024], ["Hf", 0.6919, 0.4048, 0.8562], ["N", 0.3409, 0.5682, 0.7688], ["O", 0.2747, 0.545, 0.9461], ["O", 0.3062, 0.8173, 0.5959], ["Hf", 0.9137, 0.2366, 0.7313], ["Hf", 0.2431, 0.3785, 0.5222], ["O", 0.6211, 0.2158, 0.8426], ["N", 0.8575, 0.5862, 0.7072], ["Al", 0.7031, 0.1121, 0.6375], ["O", 0.893, 0.3864, 0.8691], ["Al", 0.5962, 0.2887, 0.7062], ["O", 0.6063, 0.622, 0.7761], ["Al", 0.3419, 0.6453, 0.9085], ["O", 0.3478, 0.5464, 0.8625], ["O", 0.2709, 0.3913, 0.7145], ["O", 0.6553, 0.3337, 0.9133], ["O", 0.8491, 0.4122, 0.6338], ["N", 0.76, 0.9549, 0.8246], ["O", 0.3401, 0.5404, 0.5433], ["N", 0.6948, 0.1549, 0.4691], ["Al", 0.0602, 0.6294, 0.5132], ["Hf", 0.1277, 0.8979, 0.9126], ["Al", 0.435, 0.1206, 0.6556], ["Hf", 0.5467, 0.1931, 0.9141], ["O", 0.8664, 0.9714, 0.5323], ["O", 0.5474, 0.5346, 0.4859], ["O", 0.0337, 0.804, 0.9542], ["N", 0.5294, 0.0094, 0.5043], ["O", 0.0287, 0.6171, 0.6319], ["O", 0.2811, 0.1833, 0.6523], ["O", 0.6205, 0.5626, 0.8731], ["N", 0.2789, 0.3142, 0.8095], ["N", 0.8101, 0.1979, 0.6009], ["N", 0.109, 0.6429, 0.7407], ["O", 0.0561, 0.1007, 0.6002], ["Hf", 0.0324, 0.7771, 0.5956], ["N", 0.2037, 0.0313, 0.951], ["O", 0.2695, 0.8444, 0.7813], ["Al", 0.2283, 0.4288, 0.8529], ["O", 0.4421, 0.997, 0.6959], ["Hf", 0.067, 0.0766, 0.528], ["O", 0.9512, 0.73, 0.5328], ["N", 0.517, 0.2003, 0.7471], ["N", 0.0064, 0.3507, 0.767], ["O", 0.5788, 0.8227, 0.6415], ["O", 0.0995, 0.3855, 0.5744], ["Al", 0.954, 0.7077, 0.7329], ["O", 0.4812, 0.6969, 0.9416], ["N", 0.7704, 0.4522, 0.5428], ["O", 0.7507, 0.3218, 0.7266], ["O", 0.6056, 0.2254, 0.5571], ["Hf", 0.3552, 0.8875, 0.8312], ["N", 0.4972, 0.7581, 0.5505], ["O", 0.5348, 0.4201, 0.8142], ["N", 0.3646, 0.3048, 0.5607], ["O", 0.3789, 0.8014, 0.4767], ["O", 0.4789, 0.7499, 0.8292], ["Hf", 0.8017, 0.9446, 0.7404], ["O", 0.9949, 0.1811, 0.6758], ["O", 0.8809, 0.8633, 0.4499], ["O", 0.1002, 0.5018, 0.8278], ["N", 0.6107, 0.8872, 0.7424], ["Al", 0.9417, 0.5142, 0.6639], ["O", 0.6952, 0.5665, 0.9643], ["N", 0.0253, 0.4806, 0.4913], ["O", 0.9541, 0.8705, 0.7113], ["Hf", 0.2643, 0.209, 0.9343], ["O", 0.0567, 0.0179, 0.4704], ["Hf", 0.9809, 0.2713, 0.6138], ["Al", 0.231, 0.1901, 0.8472], ["Al", 0.7201, 0.8501, 0.6112], ["O", 0.8267, 0.7653, 0.7694], ["Al", 0.4673, 0.8573, 0.5987], ["O", 0.1089, 0.6195, 0.997], ["N", 0.3873, 0.7213, 0.7013], ["O", 0.1435, 0.6364, 0.5648], ["Al", 0.2657, 0.7152, 0.7465], ["Hf", 0.9654, 0.0291, 0.8296], ["N", 0.6912, 0.7599, 0.4872], ["Hf", 0.4409, 0.1345, 0.5503], ["Hf", 0.2287, 0.9976, 0.6033], ["N", 0.4239, 0.0254, 0.6046], ["O", 0.5655, 0.4556, 0.7066], ["O", 0.0771, 0.3998, 0.6564], ["O", 0.8015, 0.4764, 0.8025], ["Hf", 0.1702, 0.4707, 0.7629], ["O", 0.184, 0.6949, 0.4834], ["O", 0.562, 0.4965, 0.5887], ["Hf", 0.3127, 0.7206, 0.5389], ["Al", 0.6245, 0.0528, 0.8372], ["Al", 0.8193, 0.8175, 0.5233], ["O", 0.9308, 0.2212, 0.5284], ["O", 0.1799, 0.2349, 0.4848], ["Hf", 0.6401, 0.5996, 0.5366], ["Al", 0.989, 0.2806, 0.8974], ["Al", 0.6324, 0.6417, 0.9213], ["O", 0.739, 0.7441, 0.5694], ["O", 0.8806, 0.8615, 0.6219], ["Al", 0.9541, 0.4309, 0.8172], ["N", 0.1564, 0.302, 0.8871], ["O", 0.0079, 0.2365, 0.9516], ["Al", 0.1469, 0.5138, 0.6105], ["Al", 0.4062, 0.45, 0.5876], ["O", 0.2708, 0.7932, 0.8903], ["O", 0.8637, 0.354, 0.4547], ["Hf", 0.4582, 0.2538, 0.8057], ["N", 0.3744, 0.1694, 0.8817], ["O", 0.8008, 0.9873, 0.9576], ["N", 0.35, 0.3862, 0.4625], ["N", 0.4772, 0.017, 0.8087], ["Al", 0.5065, 0.033, 0.7485], ["O", 0.681, 0.9994, 0.5936], ["O", 0.1592, 0.0363, 0.844], ["O", 0.9142, 0.0824, 0.7678], ["N", 0.784, 0.0365, 0.6839], ["O", 0.9267, 0.1512, 0.869], ["Hf", 0.7823, 0.9241, 0.8983], ["Al", 0.4602, 0.5747, 0.8124], ["N", 0.3061, 0.4779, 0.635], ["Hf", 0.3979, 0.5364, 0.7014], ["O", 0.2512, 0.082, 0.5451], ["Al", 0.2374, 0.338, 0.6631], ["Hf", 0.7269, 0.5099, 0.7436], ["O", 0.1112, 0.8914, 0.6416], ["Al", 0.8988, 0.3805, 0.5139], ["O", 0.6153, 0.1325, 0.9816], ["N", 0.4237, 0.264, 0.9615], ["O", 0.9676, 0.9027, 0.8776], ["Hf", 0.6503, 0.789, 0.7973], ["Hf", 0.7528, 0.1152, 0.5405], ["Hf", 0.9619, 0.9941, 0.6602], ["Al", 0.5032, 0.8394, 0.6947], ["O", 0.8635, 0.3921, 0.986], ["O", 0.6219, 0.0256, 0.8944], ["O", 0.1152, 0.9028, 0.5562], ["O", 0.3618, 0.867, 0.983], ["N", 0.5774, 0.2189, 0.6528], ["Al", 0.534, 0.8399, 0.4998], ["O", 0.7167, 0.7682, 0.9055], ["Hf", 0.6985, 0.3609, 0.5946]]}, "definitions": "The barrier for holes is the channel's valence edge less the insulator's, and that for electrons is the insulator's conduction edge less the channel's. By our own rule, the glass's valence edge passes over one filled level for every 20 anions, which in oxides usually puts it 0.2 to 0.7 eV under the highest, and with nitrogen can put it further. Its conduction edge passes over up to as many empty levels that are spread over fewer than ten atoms.", "run_times": ["r²SCAN and HSE06 on the channel's crystal in our DFT code (8 atoms): 26 s on 16 vCPUs (Intel Xeon).", "melt, quench and vibrations of the glass with PET-MAD, 6 runs (111 atoms): 2,237 to 5,123 s each on 4 vCPUs (AMD EPYC).", "r²SCAN relaxation of the glass in our DFT code, 6 runs (111 atoms): 168 to 415 s each on 16 vCPUs (AMD EPYC, Intel Xeon).", "levels of the glass in our DFT code, once with HSE06 and twice with dielectric-dependent PBE0, 6 runs (111 atoms): 306 to 1,129 s each on 16 vCPUs (AMD EPYC, Intel Xeon).", "melt and quench of the insulator on the channel with PET-MAD, 10 runs (228 atoms): 511 to 2,838 s each on 16 vCPUs (AMD EPYC, Intel Xeon).", "r²SCAN relaxation of the stack in our DFT code, 10 runs (228 atoms): 135 to 395 s each on 16 vCPUs (AMD EPYC, Intel Xeon)."]}